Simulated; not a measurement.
{"formula": "Ga5Al", "space_group": "I4/mcm", "property": "optical response and colour of a metal", "method": {"name": "r²SCAN", "program": "dft", "known_error": "In our tests on 21 metals, its reflectance near 633 nm missed the measured one by 4 percentage points in the median, but by 19 to 28 in copper, TiN and AuAl₂, and in an earlier test by 38 in VN."}, "notes": ["The spectrum is that of independent particles, without local fields or spin–orbit coupling. The free electrons' damping isn't calculated, but taken as 0.1 eV. The transitions between bands are smeared by 0.1 eV, and their lifetimes, which would smooth peaks and dips, are left out.", "A reflectance is a flat surface's at normal incidence, and the colour is that of its mirror reflection in daylight. They and ε are means over polarisations. The film is free-standing and has that mean ε, and the sunlight is AM1.5G. The sphere is far smaller than the wavelength, and a value for a range is a mean over photon energy.", "The lowest plasmon is taken as the first energy at which ε₁ rises through zero with an ε₂ under 2, or under 5 if that zero is sharp. The strongest peak of energy loss can lie far higher. Over 8 eV ε₁ often grazes zero, so the plasmon can be many eV wide, and another zero could have counted. Its energy hasn't been tested against measurement."], "values": {"unscreened_plasma_energy_of_free_electrons_eV": 8.43, "least_unscreened_plasma_energy_over_polarisations_eV": 7.65, "polarisation_of_plasmon_and_onset": "along c", "lowest_plasmon_eV": 13.83, "interband_onset_eV": null, "reflectance_percent": {"450 nm": 88, "550 nm": 87, "633 nm": 87, "650 nm": 88}, "permittivity_at_633_nm": {"ε1": -48, "ε2": 26}, "interband_ε2": {"0.5 eV": 229, "0.75 eV": 120, "1 eV": 82, "1.25 eV": 68, "1.5 eV": 51, "2 eV": 24, "3 eV": 8.1, "5 eV": 1.7}, "plasmonic_quality_−ε1/ε2_at_633_nm": 1.8, "colour_CIELAB": {"L*": 95, "a*": 0, "b*": -1, "C*": 1}, "sunlight_absorbed_by_an_opaque_piece_percent": 12, "daylight_through_a_10_nm_film_percent": 9, "width_of_hyperbolic_range_eV": 0.0, "absorption_of_a_small_sphere_in_water_um2_per_um3": {"400 to 700 nm": 3.4, "700 to 1350 nm": 1.0}, "mean_interband_ε2_from_800_to_2500_nm": 98}, "structure": {"cell": {"a": 6.345, "c": 10.919}, "sites": [["Ga", "4c", 0, 0, 0], ["Ga", "16l", 0.1464, 0.6464, 0.1317], ["Al", "4a", 0, 0, 0.25]], "relaxed_in": "r²SCAN", "starting_structure": "a calculated one from the Alexandria database"}, "ground_state": {"method": "r²SCAN", "program": "dft", "energy_above_hull_meV_per_atom": 108, "magnetic_order": "none"}, "notes_on_the_results": {"notes": ["The free electrons' plasma energy is 8.43 eV (7.7 across c and 9.8 along c). The plasmon is given for light polarised along c, where the crystal conducts best. With the transitions between bands, the lowest plasmon lies at 13.83 eV, where that polarisation's ε₁ rises through zero and ε₂, with the free electrons' part, is 0.06.", "For light polarised along c, the ε₂ of the transitions between bands is already over 1 at 0.3 eV, the lowest energy that is looked at, so no onset is given. A clear window, in which it stays under 1 just above the plasmon, is looked for only where the plasmon lies under 5 eV.", "At 633 nm, depending on the polarisation, it reflects 85% across c and 92% along c, a contrast of 8 points by the unrounded values.", "The absorption of a small sphere of it in water has no strong, clear peak between 0.5 and 5 eV, but rises to 36 μm² per μm³ by 5 eV. The sphere's plasmon needs ε₁ near −3.5 and a small ε₂."]}, "run_times": {"this_property": ["r²SCAN single point with independent-particle optics (12 atoms, 256 k-points, 136 bands, k·p interpolation between the k-points): 2.1 min on 4 vCPUs (AMD EPYC)."]}}